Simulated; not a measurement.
{"formula": "Na2Pb3ZrS6", "space_group": "C2/m", "property": "band gap", "method": {"name": "HSE06, without phonons or spin–orbit coupling, but for the values that name the coupling", "program": "dft", "known_error": "In our tests on 56 compounds of Tl, Pb or Bi, HSE06 without spin–orbit coupling missed the measured gap by 0.5 eV on average, and was usually too wide."}, "notes": ["The change that spin–orbit coupling makes to the gap is from HSE06 made self-consistent with it.", "In our tests on 16 gaps under 4 eV, HSE06 with the coupling was 0.2 eV narrower than measured on average, and it can be 1 eV narrower in an ionic crystal.", "Coordinates of k are in the reciprocal axes of the conventional cell."], "structure": {"cell": {"a": 7.094, "b": 12.229, "c": 7.023, "beta": 108.93}, "sites": [["Na", "4g", 0, 0.168, 0], ["Pb", "2c", 0, 0, 0.5], ["Pb", "4h", 0, 0.3346, 0.5], ["Zr", "2b", 0, 0.5, 0], ["S", "4i", 0.2768, 0, 0.2388], ["S", "8j", 0.2254, 0.3507, 0.2207]], "relaxed_in": "r²SCAN", "starting_structure": "a calculated one from the Alexandria database"}, "values": {"band_gap_eV": 2.0, "gap_type": "indirect", "valence_top_at": "zone-boundary point k = (0, 0, 0.5)", "conduction_bottom_at": "zone-boundary point k = (0, 1, 0.5)", "least_direct_gap_eV": 2.11, "least_direct_gap_at": "zone-boundary point k = (0, 0, 0.5)", "band_gap_with_spin_orbit_eV": 1.72, "least_direct_gap_with_spin_orbit_eV": 1.85}, "ground_state": {"method": "r²SCAN", "program": "dft", "energy_above_hull_meV_per_atom": 29, "band_gap_eV": 1.59, "band_gap_with_spin_orbit_eV": 1.36, "magnetic_order": "none"}, "run_times": {"this_property": ["HSE06 single point with band energies, 2 runs (12 atoms): 11 s (18 k-points, bands at 1 k-point) and 24 s (36 k-points, bands at 4 k-points) on 16 vCPUs (Intel Xeon).", "HSE06+SOC single point with band energies (12 atoms, 18 k-points, bands at 1 k-point): 45 s on 16 vCPUs (AMD EPYC).", "Together these used 21 vCPU-minutes."]}}